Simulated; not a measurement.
{"formula": "CdAlSbPo", "space_group": "R3m", "property": "Bader charges", "method": {"name": "r²SCAN+rVV10, with Bader's analysis of the density", "program": "our DFT code", "known_error": "In our tests on over 100 crystals, our DFT code's and VASP's mean charges of an element differed by 0.01 e in the median, and by about 0.3 e at most, in perchlorates, where our DFT code's match a calculation with all the electrons."}, "notes": ["A Bader charge is not an oxidation state: in a salt it's usually smaller, and in an alloy it also counts how the atoms share the space.", "Our own script averages the atoms' charges, and gives any maximum of the density on a bond between two like atoms of a non-metal or metalloid to those atoms.", "The values leave out spin–orbit coupling.", "The remaining notes are on the crystal's structure and ground state.", "Nearly all the compounds of Po from which the hull is built are copies of like elements' compounds, so a missing competing phase is likelier than usual.", "Without spin–orbit coupling, the gap in r²SCAN+rVV10 of a compound of Pb, Bi or Po can be far wider than the real one, as it is in PbTe and Bi₂Te₃.", "With spin–orbit coupling a gap in r²SCAN+rVV10 is usually too narrow, so it needn't be nearer the real one than the gap without."], "structure": {"cell": {"a": 4.49, "c": 22.643}, "sites": [["Cd", "3a", 0, 0, 0], ["Al", "3a", 0, 0, 0.4902], ["Sb", "3a", 0, 0, 0.1224], ["Po", "3a", 0, 0, 0.6113]], "relaxed_in": "r²SCAN+rVV10", "starting_structure": "a guess, made by putting other elements into another crystal's structure, with its cell estimated from like compounds, by learned potentials and a fit to DFT's volumes"}, "values": {"mean_charges_e": {"Cd": 0.42, "Al": 1.75, "Sb": -1.42, "Po": -0.75}, "mean_basin_volumes_Å3": {"Cd": 25.8, "Al": 11.4, "Sb": 48.8, "Po": 45.8}}, "ground_state": {"method": "r²SCAN+rVV10", "program": "our DFT code", "energy_above_hull_meV_per_atom": 43, "magnetic_order": "none"}, "run_times": {"this_property": ["Our DFT code, r²SCAN+rVV10 single point with Bader charges (4 atoms, 338 k-points): 28 s on 4 vCPUs (Intel Xeon)."]}}